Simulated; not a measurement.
{"formula": "CdI2", "space_group": "R-3m", "property": "refractive index and optical absorption", "method": {"name": "r²SCAN+rVV10 by independent particles, moved to HSE06's gap, without excitons, local fields, phonons or spin–orbit coupling", "program": "dft", "known_error": "In our tests on 54 crystals with direct gaps over 1.2 eV, it missed the refractive index measured below the gap by 3% on average, while Abbe numbers were about a quarter too high, and absorption near the edge was often only half the measured."}, "notes": ["Local fields would lower the index and the absorption most for light polarised perpendicular to its layers. In our tests on four layered semiconductors, that index less the one within the layers was 0.2 to 0.6 too high, so a large birefringence may be half the real one, and a small one many times too small or of the wrong sign. If p, d or f levels of I form a band edge, spin–orbit coupling mixes them, which can brighten a weak or forbidden transition, though not one that parity forbids.", "The onsets share the error of HSE06's gap. In our tests on 31 oxides and halides of Zn, Cd, Ga, In, Ge, Sn or Sb, HSE06's gap was nearly always narrower than the measured one, by 0.55 eV on average.", "Coordinates of k are in the reciprocal axes of the conventional cell.", "The remaining notes are on the crystal's structure and ground state.", "The gap of a halide in r²SCAN+rVV10 is typically 25 to 35% too narrow, by our tests.", "With spin–orbit coupling a gap in r²SCAN+rVV10 is usually too narrow, so it needn't be nearer the real one than the gap without."], "caution": "Some of these results are doubtful; see the notes after them.", "structure": {"cell": {"a": 4.246, "c": 62.05}, "sites": [["Cd", "3a", 0, 0, 0], ["Cd", "6c", 0, 0, 0.4444], ["I", "6c", 0, 0, 0.1388], ["I", "6c", 0, 0, 0.2499], ["I", "6c", 0, 0, 0.3611]], "relaxed_in": "r²SCAN+rVV10", "starting_structure": "a calculated one from the Materials Project"}, "values": {"refractive_index_at_long_wavelengths": 2.23, "electronic_permittivity": 4.99, "refractive_index_at_589_nm": 2.34, "refractive_index_at_589_nm_by_polarisation": {"across c": 2.35, "along c": 2.32}, "birefringence_at_long_wavelengths": 0.028, "birefringence_at_589_nm": 0.029, "abbe_number": 15, "onset_of_direct_absorption_at_1_per_μm_eV": 3.65, "onset_above_band_gap_eV": 0.39, "onset_of_direct_absorption_at_10_per_μm_eV": 3.98, "direct_absorption_at_589_nm_per_μm": 0, "efficiency_of_an_ideal_solar_cell_0.5_μm_thick_by_direct_absorption_percent": 0.7}, "measured": ["Measured on CdI2 (phase not stated): electronic permittivity 4.6 (in the basal plane, infrared reflectivity).", "Measured on CdI2 (phase not stated): electronic permittivity 4.3 (along c, infrared reflectivity).", "Measured on CdI2 (phase not stated): refractive index 2.7 (at 600 nm).", "Measured on CdI2 (phase not stated): size of the birefringence 0.3 (single crystal, at 400 nm, approximate, uniaxial negative, near absorption threshold).", "Measured on CdI2 (phase not stated): size of the birefringence 0.2 (single crystal, at 650 nm, approximate, uniaxial negative)."], "ground_state": {"method": "r²SCAN+rVV10", "program": "dft", "energy_above_hull_meV_per_atom": 0, "magnetic_order": "none"}, "notes_on_the_results": {"notes": ["Every transition is moved up by 0.55 eV, which makes the least direct gap 3.42 eV, as in HSE06. The band gap in HSE06 is 3.25 eV, and without phonons nothing is absorbed between the two.", "The transition across r²SCAN+rVV10's least direct gap, at a point near k = (0, 0.48, 0.67), is forbidden or nearly so: its Kane energy 2|p|²/m is under 0.01 eV. The first transition at that point whose mean Kane energy is 1 eV or more lies 0.32 eV higher.", "The polarisations' onsets lie close together: their spread, from where one reaches 1 per μm to where all do, is 0.01 eV.", "Up to 10 eV, the mean ε₂, smoothed by 0.1 eV, has peaks of 7.8 at 5.2 eV, 9.4 at 6.6 eV and 7.3 at 7.9 eV.", "Spin–orbit coupling, which is left out, narrows the least direct gap by 0.26 eV, and may move the onsets by as much. A solar cell's efficiency could be far from this one."]}, "run_times": {"this_property": ["HSE06 single point with band energies (9 atoms, 49 k-points, bands at 6 k-points): 44 s on 16 vCPUs (AMD EPYC).", "r²SCAN+rVV10 single point with independent-particle optics (9 atoms, 64 k-points, 137 bands, k·p interpolation between the k-points): 41 s on 4 vCPUs (AMD EPYC).", "r²SCAN+rVV10 single point with independent-particle optics (9 atoms, 64 k-points, 1 k-point for the optics, 23 empty bands): 23 s on 4 vCPUs (AMD EPYC).", "Together these used 16 vCPU-minutes."]}}